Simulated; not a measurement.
{"formula": "ZnRh2Se4", "space_group": "Fd-3m", "property": "Seebeck coefficient against doping and temperature", "of": {"carriers": "holes"}, "method": {"name": "Boltzmann equation at a constant relaxation time, on HSE06's bands with spin–orbit coupling, as our own script fitted them to its levels and r²SCAN's", "program": "The DFT code and BoltzTraP2 26.3.1", "known_error": "In our tests on 16 doped crystals with gaps under 1 eV in r²SCAN, it missed 66 measured coefficients by 20 μV/K in the median, and nine in ten by under 70."}, "notes": ["BoltzTraP2 interpolated the bands from 81 k-points that symmetry leaves distinct, and misses further points near the edges by about 1 meV.", "Each mass is that of one parabolic band with as many holes and the same conductivity or Seebeck coefficient. Those are of the holes alone, and count the undoped crystal's own among them.", "While one sign of carrier conducts, the coefficient depends on how the relaxation time changes with energy, and not on its length. The second set of values has scattering in proportion to the density of states, which in doped crystals missed measurements by more, nearly always falling short, and sometimes had the wrong sign.", "The highest power factor is sought among the dopings of 10¹⁷ to 10²¹ per cm³ that give the coefficient the carriers' own sign, and leave the Fermi level within 0.5 eV of the gap.", "Doping only moves the Fermi level in the static crystal's bands, which is crude at 10²¹ per cm³. Phonon drag and polarons are left out, and whether the crystal can be so doped or so heated isn't calculated."], "caution": "Some of these results are doubtful; see the notes after them.", "values": {"net_doping_per_cm3": [1e+18, 1e+19, 1e+20, 1e+21], "seebeck_coefficient_microvolt_per_K": {"300 K": [716, 518, 318, 115], "600 K": [762, 564, 365, 161], "900 K": [303, 576, 384, 180]}, "seebeck_coefficient_with_scattering_by_density_of_states_microvolt_per_K": {"300 K": [722, 523, 323, 109], "600 K": [750, 553, 353, 143], "900 K": [-218, 538, 368, 162]}, "conductivity_over_relaxation_time_1e18_per_ohm_m_s": {"300 K": [0.0094, 0.094, 0.95, 11], "600 K": [0.011, 0.11, 1.1, 11], "900 K": [0.016, 0.1, 1.0, 10]}, "undoped_seebeck_coefficient_microvolt_per_K": {"600 K": -757, "900 K": -531}, "undoped_seebeck_coefficient_with_scattering_by_density_of_states_microvolt_per_K": {"600 K": -955, "900 K": -639}, "undoped_conductivity_over_relaxation_time_1e18_per_ohm_m_s": {"600 K": 0.00028, "900 K": 0.019}, "undoped_carriers_of_each_sign_per_cm3": {"600 K": 3700000000000000.0, "900 K": 2.9e+17}, "fermi_level_below_the_valence_band_top_eV": {"300 K": [-0.16, -0.1, -0.04, 0.06], "600 K": [-0.35, -0.23, -0.11, 0.04], "900 K": [-0.55, -0.38, -0.2, 0.01]}, "conductivity_mass_in_electron_masses": {"300 K": [3.0, 3.0, 3.0, 2.5], "600 K": [2.6, 2.6, 2.6, 2.5], "900 K": [2.7, 2.7, 2.7, 2.7]}, "seebeck_mass_in_electron_masses": {"300 K": [5.6, 5.6, 5.5, 4.3], "600 K": [4.0, 4.0, 4.0, 3.4], "900 K": [3.1, 3.1, 3.1, 2.7]}, "highest_power_factor_over_relaxation_time_1e10_W_per_m_K2_s": {"300 K": 16, "600 K": 30, "900 K": 33}, "doping_at_that_power_factor_per_cm3": {"300 K": 6e+20, "600 K": 9e+20, "900 K": 9e+20}, "seebeck_coefficient_at_that_power_factor_microvolt_per_K": {"300 K": 162, "600 K": 175, "900 K": 187}, "gap_of_these_bands_eV": 1.17}, "structure": {"origin_choice": 2, "cell": {"a": 10.454}, "sites": [["Zn", "8a", 0.125, 0.125, 0.125], ["Rh", "16d", 0.5, 0.5, 0.5], ["Se", "32e", 0.2623, 0.2623, 0.2623]], "relaxed_in": "r²SCAN", "starting_structure": "a calculated one, made by putting other elements into a structure from the Materials Project or the Crystallography Open Database and relaxing it with the learned potential PET-OMat"}, "ground_state": {"method": "r²SCAN", "program": "dft", "energy_above_hull_meV_per_atom": 5, "magnetic_order": "none"}, "notes_on_the_results": {"notes": ["The bands are r²SCAN's, corrected by a fit to HSE06's own levels at 33 k-points. Near the edges the fit misses a point that is left out of it by about 5 meV, on average.", "The bands have a gap of 1.17 eV, against a gap of 0.60 eV in r²SCAN with spin–orbit coupling.", "Within 0.3 eV of their top, the valence bands have maxima at Γ (one valley, shared by 2 bands).", "The undoped crystal's own electrons and holes change the coefficient by 10 μV/K or more up to 10¹⁸ per cm³ at 900 K, and the second set's often at heavier doping and lower temperature too. Those values hang on the gap, and on giving electrons and holes the same relaxation time.", "The undoped values hang on the gap, and the coefficient above all on the assumption that electrons and holes have the same relaxation time. At 600 K they hold only for a perfect crystal, since a real one's defects can outnumber so few carriers. At 600 K the coefficient can be tens of μV/K off, since the sums count no state over 18 kT from the Fermi level. At 300 K the gap is too wide for the sums to give them.", "The remaining notes are on the crystal's structure and ground state.", "At its size, the gap in r²SCAN is typically 20 to 40% too narrow, by our tests, and can be under half the real one."]}, "run_times": {"this_property": ["r²SCAN+SOC single point with band energies, 7 runs (14 atoms, 4×4×4 k-mesh): from 8 s (bands at 3 k-points) to 56 s (bands at 65 k-points) on 16 vCPUs (Intel Xeon), summing to 2.8 min.", "Gaussian-process model of a hybrid's correction to the bands, 3 runs: 2 s each on 4 vCPUs (AMD EPYC), summing to 6 s.", "HSE06+SOC single point with band energies, 5 runs (14 atoms, 16 k-points, bands at 6 k-points, light settings): 1.7 to 2.8 min each on 32 vCPUs (Intel Xeon), summing to 12 min.", "BoltzTraP2, band interpolation and Boltzmann transport (14 atoms, 11 bands, 81 irreducible k-points): 7 s on 4 vCPUs (AMD EPYC).", "BoltzTraP2, band interpolation and search for valleys (14 atoms, 11 bands, 81 irreducible k-points): 6 s on 4 vCPUs (AMD EPYC).", "Together these used 7.0 vCPU-hours."]}}